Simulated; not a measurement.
{"formula": "NaH3Se2O6", "space_group": "P2_1/c", "property": "cell", "units": {"volume": "Å³ per atom", "a": "Å", "b": "Å", "c": "Å", "β": "degrees"}, "notes": ["A calculated cell leaves out zero-point and thermal expansion, unless its method names them.", "The starting structure is a calculated one from the Materials Cloud three-dimensional crystals database, as copied in the data set Massive Atomic Diversity, with 24 atoms in the primitive cell.", "In the real crystal, each H lies in one of two places at random. Here a third of them lie midway between those places, and the rest in one of them.", "A method without structure_from relaxed the crystal itself. Its time sums all of its runs on this crystal, with any search of magnetic orders. A method with structure_from starts from that ground state, whose runs its time leaves out, and so does one with relaxed_again_from, which then relaxes the crystal by its own method. Runs on elements and free atoms, which many crystals share, are mostly left out too. Machines differ, so like runs' times can differ severalfold. K-points are counted before symmetry."], "calculated": {"the local density approximation": [{"method": "LDA", "program": "our DFT code", "values": {"volume": 10.6, "a": 5.613, "b": 4.523, "c": 11.425, "β": 118.68}, "vCPU_hours": 0.13, "longest_run": "Our DFT code, LDA single point (24 atoms, 150 k-points): 14 s on 4 vCPUs (AMD EPYC)"}], "GGAs": [{"method": "AM05", "program": "VASP 6.6.1", "values": {"volume": 12.75, "a": 5.867, "b": 5.036, "c": 11.664, "β": 117.4}}, {"method": "BLYP", "program": "our DFT code", "values": {"volume": 13.94, "a": 5.947, "b": 5.353, "c": 11.863, "β": 117.62}, "vCPU_hours": 0.23, "longest_run": "Our DFT code, BLYP relaxation (24 atoms, 36 k-points, 11 steps): 29 s on 16 vCPUs (Intel Xeon)"}, {"method": "PBE", "program": "VASP 6.6.1", "values": {"volume": 13.14, "a": 5.894, "b": 5.148, "c": 11.733, "β": 117.66}}, {"method": "PBE", "program": "our DFT code", "values": {"volume": 13.13, "a": 5.89, "b": 5.153, "c": 11.725, "β": 117.67}, "vCPU_hours": 0.18, "longest_run": "Our DFT code, PBE single point (24 atoms, 36 k-points, spin-polarised): 13 s on 4 vCPUs (AMD EPYC)"}, {"method": "PBEsol", "program": "our DFT code", "values": {"volume": 11.74, "a": 5.758, "b": 4.789, "c": 11.583, "β": 118.06}, "vCPU_hours": 0.19, "longest_run": "Our DFT code, PBEsol single point with band energies (24 atoms, 36 k-points, bands at 93 k-points): 21 s on 16 vCPUs (AMD EPYC)"}, {"method": "PBEsol", "program": "VASP 6.6.1", "values": {"volume": 11.75, "a": 5.76, "b": 4.785, "c": 11.583, "β": 117.96}}, {"method": "revPBE", "program": "our DFT code", "caution": "Some of these results are doubtful; see the notes after them.", "values": {"volume": 15.19, "a": 6.068, "b": 5.646, "c": 11.899, "β": 116.61}, "vCPU_hours": 0.17, "longest_run": "Our DFT code, revPBE single point (24 atoms, 36 k-points, spin-polarised): 14 s on 4 vCPUs (AMD EPYC)", "notes_on_the_results": {"notes": ["Its relaxation moved far from the starting structure, so its bonding may differ from the real crystal's."]}}, {"method": "RPBE", "program": "our DFT code", "caution": "Some of these results are doubtful; see the notes after them.", "values": {"volume": 15.39, "a": 6.078, "b": 5.705, "c": 11.921, "β": 116.66}, "vCPU_hours": 0.2, "longest_run": "Our DFT code, RPBE single point (24 atoms, 36 k-points, spin-polarised): 14 s on 4 vCPUs (AMD EPYC)", "notes_on_the_results": {"notes": ["Its relaxation moved far from the starting structure, so its bonding may differ from the real crystal's."]}}], "GGAs with dispersion forces": [{"method": "BEEF-vdW", "program": "VASP 6.6.1", "values": {"volume": 13.54, "a": 5.903, "b": 5.318, "c": 11.716, "β": 117.96}}, {"method": "optB86b-vdW", "program": "VASP 6.6.1", "values": {"volume": 11.68, "a": 5.766, "b": 4.77, "c": 11.608, "β": 118.59}}, {"method": "optB88-vdW", "program": "VASP 6.6.1", "values": {"volume": 11.75, "a": 5.764, "b": 4.803, "c": 11.617, "β": 118.71}}, {"method": "PBE+D3", "program": "our DFT code", "values": {"volume": 11.88, "a": 5.77, "b": 4.831, "c": 11.628, "β": 118.36}, "vCPU_hours": 0.14, "longest_run": "Our DFT code, PBE+D3 single point (24 atoms, 128 k-points): 15 s on 4 vCPUs (AMD EPYC)"}, {"method": "rev-vdW-DF2", "program": "VASP 6.6.1", "values": {"volume": 11.78, "a": 5.767, "b": 4.801, "c": 11.619, "β": 118.51}}, {"method": "revPBE+D3", "program": "our DFT code", "values": {"volume": 11.91, "a": 5.801, "b": 4.788, "c": 11.693, "β": 118.37}, "vCPU_hours": 0.15, "longest_run": "Our DFT code, revPBE+D3 single point (24 atoms, 128 k-points): 15 s on 4 vCPUs (AMD EPYC)"}, {"method": "rVV10", "program": "VASP 6.6.1", "values": {"volume": 11.78, "a": 5.756, "b": 4.807, "c": 11.669, "β": 118.86}}, {"method": "vdW-DF-cx", "program": "VASP 6.6.1", "values": {"volume": 11.78, "a": 5.791, "b": 4.772, "c": 11.623, "β": 118.32}}, {"method": "vdW-DF2", "program": "VASP 6.6.1", "values": {"volume": 12.66, "a": 5.83, "b": 5.05, "c": 11.778, "β": 118.78}}, {"method": "vdW-DF3-opt2", "program": "VASP 6.6.1", "values": {"volume": 11.55, "a": 5.743, "b": 4.741, "c": 11.594, "β": 118.63}}], "meta-GGAs": [{"method": "LAK", "program": "VASP 6.6.1", "values": {"volume": 11.9, "a": 5.789, "b": 4.862, "c": 11.563, "β": 118.66}}, {"method": "MS2", "program": "VASP 6.6.1", "values": {"volume": 12.25, "a": 5.837, "b": 4.947, "c": 11.547, "β": 118.12}}, {"method": "revTPSS", "program": "VASP 6.6.1", "values": {"volume": 12.83, "a": 5.891, "b": 5.07, "c": 11.641, "β": 117.66}}, {"method": "r²SCAN", "program": "our DFT code", "values": {"volume": 11.96, "a": 5.804, "b": 4.853, "c": 11.564, "β": 118.19}, "vCPU_hours": 0.22, "longest_run": "Our DFT code, r²SCAN relaxation (24 atoms, 36 k-points, 7 steps): 19 s on 16 vCPUs (Intel Xeon)"}, {"method": "r²SCAN", "program": "VASP 6.6.1", "values": {"volume": 11.91, "a": 5.794, "b": 4.848, "c": 11.549, "β": 118.22}}, {"method": "r²SCAN+D3", "program": "our DFT code", "values": {"volume": 11.54, "a": 5.771, "b": 4.735, "c": 11.547, "β": 118.57}, "vCPU_hours": 0.27, "longest_run": "Our DFT code, r²SCAN+D3 single point with band energies (24 atoms, 36 k-points, bands at 94 k-points): 22 s on 16 vCPUs (Intel Xeon)"}, {"method": "r²SCAN+D4", "program": "our DFT code", "values": {"volume": 11.63, "a": 5.774, "b": 4.761, "c": 11.55, "β": 118.5}, "vCPU_hours": 0.23, "longest_run": "Our DFT code, r²SCAN+D4 single point (24 atoms, 36 k-points, spin-polarised): 16 s on 4 vCPUs (AMD EPYC)"}, {"method": "r²SCAN+rVV10", "program": "our DFT code", "values": {"volume": 11.43, "a": 5.772, "b": 4.688, "c": 11.557, "β": 118.69}, "vCPU_hours": 0.38, "longest_run": "Our DFT code, r²SCAN+rVV10 relaxation (24 atoms, 36 k-points, 9 steps): 33 s on 16 vCPUs (Intel Xeon)"}, {"method": "SCAN", "program": "VASP 6.6.1", "values": {"volume": 11.71, "a": 5.777, "b": 4.785, "c": 11.556, "β": 118.42}}], "hybrid functionals": [{"method": "B3LYP", "program": "our DFT code", "values": {"volume": 13.22, "a": 5.865, "b": 5.221, "c": 11.715, "β": 117.83}, "vCPU_hours": 0.62, "longest_run": "Our DFT code, B3LYP relaxation (24 atoms, 12 k-points, 2 steps): 37 s on 16 vCPUs (Intel Xeon)"}, {"method": "HSE06", "program": "our DFT code", "values": {"volume": 12.74, "a": 5.841, "b": 5.101, "c": 11.582, "β": 117.64}, "vCPU_hours": 0.51, "longest_run": "Our DFT code, HSE06 relaxation (24 atoms, 12 k-points, 9 steps): 33 s on 16 vCPUs (AMD EPYC)"}, {"method": "HSE06", "program": "VASP 6.6.1", "values": {"volume": 12.73, "a": 5.848, "b": 5.098, "c": 11.577, "β": 117.68}}, {"method": "HSE06+D3", "program": "our DFT code", "values": {"volume": 11.55, "a": 5.747, "b": 4.761, "c": 11.532, "β": 118.55}, "vCPU_hours": 0.91, "longest_run": "Our DFT code, HSE06 single point with band energies (24 atoms, 24 k-points, bands at 3 k-points): 53 s on 16 vCPUs (Intel Xeon)"}, {"method": "HSEsol", "program": "our DFT code", "values": {"volume": 11.69, "a": 5.755, "b": 4.798, "c": 11.516, "β": 118.05}, "vCPU_hours": 1.4, "longest_run": "Our DFT code, HSEsol relaxation (24 atoms, 12 k-points, 9 steps): 2.6 min on 16 vCPUs (AMD EPYC)"}, {"method": "PBE0", "program": "our DFT code", "values": {"volume": 12.69, "a": 5.845, "b": 5.082, "c": 11.582, "β": 117.72}, "vCPU_hours": 0.87, "longest_run": "Our DFT code, PBE0 relaxation (24 atoms, 12 k-points, 10 steps): 89 s on 16 vCPUs (AMD EPYC)"}, {"method": "r²SCAN0", "program": "our DFT code", "values": {"volume": 11.87, "a": 5.783, "b": 4.858, "c": 11.497, "β": 118.16}, "vCPU_hours": 0.67, "longest_run": "Our DFT code, r²SCAN0 single point with band energies (24 atoms, 24 k-points, bands at 3 k-points): 45 s on 16 vCPUs (Intel Xeon)"}, {"method": "r²SCANh", "program": "our DFT code", "values": {"volume": 11.93, "a": 5.798, "b": 4.855, "c": 11.539, "β": 118.2}, "vCPU_hours": 0.5, "longest_run": "Our DFT code, r²SCANh single point with band energies (24 atoms, 16 k-points, bands at 2 k-points): 34 s on 16 vCPUs (Intel Xeon)"}]}, "without_a_value": [{"methods": ["r²SCAN in ABINIT"]}, {"methods": ["r²SCAN-L in VASP"], "why": "Our set-up doesn't run it."}, {"methods": ["OFR2 in VASP"], "why": "Our set-up doesn't run it."}]}